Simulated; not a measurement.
{"formula": "GdBi2O4I", "space_group": "P4/mmm", "property": "effective masses", "method": {"name": "r²SCAN without spin–orbit coupling or phonons, as the bare bands' conductivity masses, averaged over each edge's carriers at 300 K", "program": "The DFT code and BoltzTraP2 26.3.1", "known_error": "We have no test on magnets, whose masses depend strongly on the functional."}, "notes": ["A carrier's mass is the harmonic mean over directions.", "The distance to the next band is the least at one k-point, among the states within 0.1 eV of the edge.", "Spin–orbit coupling on its heavy atoms can change the masses markedly.", "The moments are held in their order, which a real crystal may have lost at 300 K. Another order, even of nearly the same energy, can halve or double a heavy mass.", "Values are capped at 50 mₑ. A heavier mass is only rough, and the interpolation's noise can make it far too light.", "The remaining notes are on the crystal's structure and ground state.", "The gap in r²SCAN is typically 20 to 30% too narrow, by our tests.", "With spin–orbit coupling a gap in r²SCAN is usually too narrow, so it needn't be nearer the real one than the gap without.", "r²SCAN can choose the wrong magnetic order, or give one to a crystal that really has none."], "structure": {"cell": {"a": 3.936, "c": 9.703}, "sites": [["Gd", "1a", 0, 0, 0], ["Bi", "2h", 0.5, 0.5, 0.256], ["O", "4i", 0, 0.5, 0.1448], ["I", "1b", 0, 0, 0.5]], "relaxed_in": "r²SCAN", "starting_structure": "a measured one from the Crystallography Open Database"}, "values": {"electron_mass_mₑ": 0.24, "electron_masses_by_direction_mₑ": {"in the ab plane": 0.19, "along c": 0.52}, "electron_density_of_states_mass_mₑ": 0.26, "effective_density_of_conduction_states_at_300_K_per_cm3": 3.3e+18, "distance_to_the_next_conduction_band_of_its_spin_eV": 1.56, "hole_mass_mₑ": 0.77, "hole_masses_by_direction_mₑ": {"in the ab plane": 0.52, "along c": "over 50"}, "hole_density_of_states_mass_mₑ": 3.3, "effective_density_of_valence_states_at_300_K_per_cm3": 1.5e+20, "distance_to_the_next_valence_band_of_its_spin_eV": 0.0}, "ground_state": {"method": "r²SCAN", "program": "dft", "energy_above_hull_meV_per_atom": 0, "magnetic_order": "antiferromagnetic"}, "notes_on_the_results": {"notes": ["Holes: 0.52 mₑ in the ab plane and over 88 along c, with a harmonic mean of 0.77. Their density-of-states mass, with all bands and valleys, is 3.33 mₑ. Two bands of one spin meet at the edge.", "The magnetic cell is twice as large as the crystal's primitive cell. That folds the bands, so the next band can be the same one, brought from another wavevector."]}, "run_times": {"this_property": ["r²SCAN single point with band energies, 6 runs (16 atoms, 128 k-points, spin-polarised): from 15 s (bands at 30 k-points) to 42 s (bands at 320 k-points) on 16 vCPUs, summing to 3.1 min.", "r²SCAN single point with band energies (16 atoms, 128 k-points, bands at 1 k-point, spin-polarised): 22 s on 4 vCPUs (AMD EPYC).", "BoltzTraP2, band interpolation and Boltzmann transport (16 atoms, 10 bands, 649 irreducible k-points): 15 s on 4 vCPUs (AMD EPYC).", "Together these used 52 vCPU-minutes."]}}